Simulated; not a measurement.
{"material": "A free film of rock salt (Fm-3m) ZnO with (100) faces, 8 layers of cations thick, in a 2×2 cell, at its crystal's own lattice, with 4 × (H2O taken up) on each face of the cell", "series": ["A free film of a compound in the phase rock salt (Fm-3m) with (100) faces, 8 layers of cations thick, in a 2×2 cell, at its crystal's own lattice, with 4 × (H2O taken up) on each face of the cell. What changes is the compound.", "A free film of rock salt (Fm-3m) ZnO with (100) faces, 8 layers of cations thick, in a 2×2 cell, at its crystal's own lattice, with n × (H2O taken up) on each face of the cell. What changes is the number n.", "A free film of rock salt (Fm-3m) ZnO with (100) faces, 8 layers of cations thick, in a 2×2 cell, at its crystal's own lattice, with both faces ended alike. What changes is the ending."], "method": "Plane-wave PAW DFT in VASP 6.6.1, with static nuclei and a 600 eV cutoff, on a neutral periodic film of Zn32O40H16 with 14 Å of vacuum and a dipole correction. It was cut from the crystal's r²SCAN+rVV10 structure (indexed on a cell of 4.259, 4.259 and 4.259 Å at 90.0°, 90.0° and 90.0°), with a face of 6.024 × 6.024 Å at 90.0°. Energies are on a 3×3 k-mesh. Levels are on a 3×3 one with Γ, which can miss a band's edge, and so are HSE06's energies, as differences from r²SCAN+rVV10's. One-shot HSE06 is HSE06's energy and levels on r²SCAN+rVV10's orbitals, without self-consistency. There is no vibrational energy, substrate or electrode. The learned potential PET-MAD, with an electrostatic term of ours, relaxed 813 arrangements of a face on 1 cut of the crystal, with the inside held, and then 48 whole films. It also relaxed 3 starts made from the forms that like films take at another thickness or strain, in a smaller cell or in a like compound. With steps from PET-MAD, r²SCAN+rVV10 relaxed 6 structures, and this is the lowest that keeps the phase. The others ended +0.04, +0.07, +0.14, +0.16 and +0.17 eV from it. No larger cell was searched, and no other phase unless this film or a like one fell into it. Its cations were cut only as they can be in the face's smallest cell. Every atom was free, with no symmetry. The other functionals' values are single points on that structure and on its crystal's. By our own marks, a film keeps its phase if at most a twentieth of its middle layers' bonds break, as few are new, and as vectors they lie within 0.35 Å of the crystal's on average. A bond that moves by over 1.2 Å counts as broken.", "known_errors": ["r²SCAN+rVV10's adsorption energies of water, with no vibrations, against 10 heats measured on oxides' powders: 39% off on average (our mark is 25%), and 10 are too large in size; the changes between them are 59% off (mark 50%), and 26 of 33 go the right way. This missed our marks.", "r²SCAN+rVV10's adsorption energies of water and ammonia, with no vibrations, against 6 from thermal desorption off single faces of TiO2 and MgO: 24% off on average (our mark is 25%), and 5 are too large in size; the changes between them are 40% off (mark 50%), and 6 of 6 go the right way. This met our marks.", "r²SCAN+rVV10's surface energies with water, against 7 measured on powders: 62% off on average (our mark is 25%), and 0 are too large in size; the changes between them are 92% off (mark 50%), and 13 of 17 go the right way. This missed our marks.", "The crystals' ionisation energies in HSE06, one-shot or self-consistent, against 9 from photoemission on oxides and GaN: 7% off on average (our mark is 10%), and 3 are too large in size; the changes between them are 71% off (mark 50%), and 24 of 27 go the right way. This missed our marks.", "A search with twice the effort, from another seed, found a lower form, by over 0.02 J/m², in 3 of 34 films with an ending or moved ions that keep their phase. The largest gain was 0.09 J/m², or 8% of their mean surface energy.", "The records give the forms so found, but a film with no such start may have missed as much.", "With hydrogen on the faces, the levels depend on which of several nearly tied arrangements is lowest. In 33 of our first 94 watered films with several forms, those within 0.1 eV of each other differed by over 0.5 eV in the vacuum's step, and by up to 1.9 eV, or 30% of an ionisation energy.", "In PBEsol, Quantum ESPRESSO's energies for each area differ from VASP's by 1.1% on average, in 82 of our bare films.", "On average over the 27 of our bare ZnO films that had both, one-shot HSE06 differs from self-consistent HSE06 by 0.4% in the energy for each area, +0.32 eV (+5.0%) in the ionisation energy and +0.09 eV (+3.4%) in the gap."], "thickness_at_the_crystal's_density_nm": 1.7, "r²SCAN+rVV10_phase": "Of the 144 bonds that its middle has as cut, it has broken 0, and it has made 0 new. As vectors they lie 0.05 Å from the crystal's. The coordination there is 6.0. So it keeps its phase.", "energies": {"about": "The film's energy over that of its crystal and the gases, for the area of its two faces, so it's their mean. The cell takes up 8 H2O, as free molecules at 0 K.", "surface_energy_J_per_m2": {"r²SCAN+rVV10": -0.553, "r²SCAN": -0.56, "PBEsol": -0.645, "LDA": -1.129, "one-shot HSE06": -0.387}, "the_compound's_usual_phase": "wurtzite (P6₃mc)", "the_film's_energy_over_that_phase's_crystal_and_the_gases_meV_per_cation": {"r²SCAN+rVV10": 69.6, "r²SCAN": 124.1, "PBEsol": 135.2, "LDA": 56.8, "one-shot HSE06": 201.9}, "its_own_crystal's_part_of_that_meV_per_cation": {"r²SCAN+rVV10": 148.0, "r²SCAN": 203.3, "PBEsol": 226.5, "LDA": 216.6, "one-shot HSE06": 256.7}, "coverage": "11.02 × (H2O taken up) per nm²", "energy_of_the_change_from_the_bare_film_eV": {"for": "each (H2O taken up)", "r²SCAN+rVV10": -0.927, "r²SCAN": -0.783, "PBEsol": -0.782, "LDA": -1.187, "one-shot HSE06": -0.59, "methods_agree_on_the_sign": "yes"}}, "r²SCAN+rVV10_stress": {"about": "The film's stress beyond its crystal's, as the mean of its two faces. It's positive where a face would shrink, and x is along the cell's first axis.", "surface_stress_N_per_m": {"xx": -0.11, "yy": -0.11, "xy": 0.01}}, "levels_eV": {"the_top's_vacuum_over_the_bottom's": {"r²SCAN+rVV10": 0.01, "r²SCAN": 0.01, "PBEsol": 0.01, "LDA": 0.01}, "about_the_edges": "Against the vacuum beside each face. The film's own edges are its last filled and first empty levels, wherever in the film they lie. The crystal's edges are those of the bulk, placed by the mean potential at the middle layers' cations, so they leave out surface states and confinement.", "the_film's_own_edges": {"r²SCAN+rVV10": {"top": {"ionisation_energy": 5.68, "electron_affinity": 3.94}, "bottom": {"ionisation_energy": 5.67, "electron_affinity": 3.93}, "gap": 1.74}, "one-shot HSE06": {"top": {"ionisation_energy": 6.69, "electron_affinity": 3.74}, "bottom": {"ionisation_energy": 6.68, "electron_affinity": 3.73}, "gap": 2.95}}, "the_crystal's_edges": {"r²SCAN+rVV10": {"top": {"ionisation_energy": 5.84, "electron_affinity": 4.28}, "bottom": {"ionisation_energy": 5.83, "electron_affinity": 4.27}, "gap": 1.56}, "one-shot HSE06": {"top": {"ionisation_energy": 6.85, "electron_affinity": 4.07}, "bottom": {"ionisation_energy": 6.84, "electron_affinity": 4.06}, "gap": 2.78}}, "change_in_the_crystal's_ionisation_energy_from_the_bare_film_as_the_faces'_mean": {"r²SCAN+rVV10": 0.52, "one-shot HSE06": 0.51, "methods_agree_on_the_sign": "yes"}}, "r²SCAN+rVV10_structure": {"about": "Coordinations are Hoppe's effective ones, with their weighted bond lengths. An anion's charge is Bader's, with its hydrogens'. A face's anions are those down to 1.2 Å under its outer layer of cations.", "space_group_within_0.05_A": "C2", "its_cut_leaves_two_like_faces": true, "the_crystal": {"coordination": 6.0, "bond_A": 2.13, "bader_charge_e": 1.32, "anions": ["4 O on 6 cations at 2.13 Å, -1.32 e"]}, "layers_of_cations_from_the_top": {"coordination": [5.4, 5.7, 6.0, 6.0, 6.0, 6.0, 5.7, 5.4], "bond_A": [2.098, 2.112, 2.133, 2.128, 2.128, 2.132, 2.112, 2.098], "bader_charge_e": [1.34, 1.32, 1.32, 1.32, 1.32, 1.32, 1.32, 1.34]}, "spacings_between_them_A": [2.266, 2.096, 2.14, 2.122, 2.138, 2.095, 2.267], "their_changes_from_the_crystal's_percent": [6.4, -1.6, 0.5, -0.4, 0.4, -1.6, 6.4], "each_face's_anions_and_any_foreign_ones_inside": {"top": ["2 O on 5 cations at 2.04 Å, -1.29 e", "2 OH on 1 cation at 1.99 Å, -0.69 e", "2 OH on 5 cations at 2.26 Å, -0.69 e", "2 OH2 on 1 cation at 2.09 Å, +0.00 e"], "bottom": ["2 O on 5 cations at 2.04 Å, -1.29 e", "2 OH on 1 cation at 1.99 Å, -0.69 e", "2 OH on 5 cations at 2.26 Å, -0.69 e", "2 OH2 on 1 cation at 2.09 Å, +0.00 e"]}, "cell_A": [[6.024, 0.0, 0.0], [0.0, 6.024, 0.0], [0.0, 0.0, 34.3]], "fractional_positions": {"H": "0.9405 0.9772 0.7965; 0.5583 0.4767 0.7965; 0.4696 0.8469 0.7853; 0.0295 0.3471 0.7853; 0.2977 0.0444 0.7831; 0.2015 0.5445 0.7830; 0.7671 0.2305 0.7499; 0.7322 0.7304 0.7499; 0.5179 0.5175 0.2504; 0.0177 0.4830 0.2503; 0.7028 0.0473 0.2173; 0.2028 0.9506 0.2172; 0.4002 0.7788 0.2149; 0.9004 0.2190 0.2149; 0.7705 0.6902 0.2037; 0.2704 0.3074 0.2035", "O": "0.4579 0.0091 0.7791; 0.0135 0.0781 0.7790; 0.0413 0.5092 0.7790; 0.4855 0.5778 0.7789; 0.7378 0.2747 0.7229; 0.7613 0.7750 0.7228; 0.2535 0.7468 0.7127; 0.2459 0.2466 0.7127; 0.9880 0.4996 0.6560; 0.5117 0.9995 0.6559; 0.5108 0.4982 0.6558; 0.9889 0.9983 0.6557; 0.2501 0.7488 0.5942; 0.2498 0.2498 0.5942; 0.7502 0.2497 0.5919; 0.7498 0.7487 0.5919; 0.0024 0.9995 0.5314; 0.4978 0.9996 0.5314; 0.4978 0.4995 0.5310; 0.0024 0.4996 0.5309; 0.7500 0.2475 0.4693; 0.7500 0.7521 0.4692; 0.2500 0.7521 0.4688; 0.2501 0.2475 0.4688; 0.5006 0.5002 0.4083; 0.9995 0.4998 0.4083; 0.9994 0.0001 0.4061; 0.5004 0.9998 0.4061; 0.2506 0.2610 0.3446; 0.7507 0.7391 0.3444; 0.2493 0.7383 0.3444; 0.7493 0.2618 0.3443; 0.0022 0.0038 0.2875; 0.5018 0.9960 0.2875; 0.4730 0.4877 0.2774; 0.9734 0.5116 0.2773; 0.6697 0.7631 0.2213; 0.2382 0.7905 0.2213; 0.7384 0.2074 0.2213; 0.1696 0.2349 0.2211", "Zn": "0.0299 0.9917 0.7229; 0.4695 0.4917 0.7229; 0.4856 0.0006 0.7182; 0.0138 0.5006 0.7182; 0.2504 0.7489 0.6548; 0.2495 0.2490 0.6548; 0.7509 0.2483 0.6542; 0.7489 0.7482 0.6542; 0.9990 0.9991 0.5936; 0.5011 0.4991 0.5936; 0.5010 0.9995 0.5932; 0.9991 0.4995 0.5932; 0.2502 0.7500 0.5312; 0.2501 0.2493 0.5311; 0.7502 0.2492 0.5309; 0.7501 0.7500 0.5309; 0.4996 0.4999 0.4693; 0.0005 0.4999 0.4692; 0.0005 0.9999 0.4691; 0.4996 0.9998 0.4691; 0.7498 0.2510 0.4071; 0.2498 0.7492 0.4070; 0.7501 0.7492 0.4066; 0.2502 0.2511 0.4066; 0.0005 0.4991 0.3461; 0.5007 0.5011 0.3460; 0.0001 0.0009 0.3455; 0.5001 0.9998 0.3454; 0.2482 0.7638 0.2822; 0.7482 0.2360 0.2821; 0.7572 0.7804 0.2773; 0.2569 0.2194 0.2771"}}, "run_times": ["a crystal's r²SCAN+rVV10 relaxation in VASP, with steps from PET-MAD, 2 runs (2 to 4 atoms): 198 to 283 s each on 8 vCPUs (AMD EPYC).", "a search of the faces with the learned potential PET-MAD, 5 runs (16 to 88 atoms): 42 to 604 s each on 16 vCPUs (AMD EPYC).", "a film's r²SCAN+rVV10 relaxation in VASP, with steps from PET-MAD (16 atoms): 445 s on 16 vCPUs (Intel Xeon).", "a film's r²SCAN+rVV10 relaxation in VASP, with steps from PET-MAD, 6 runs (88 atoms): 2,183 to 2,819 s each on 32 vCPUs (AMD EPYC, Intel Xeon).", "relaxations with the learned potential PET-MAD, 2 runs (88 atoms): 42 to 47 s each on 8 vCPUs (AMD EPYC, Intel Xeon).", "a film's single points in VASP, in r²SCAN+rVV10, r²SCAN, PBEsol and the LDA, with Bader's charges by critic2 (88 atoms): 3,296 s on 32 vCPUs (AMD EPYC).", "a film's one-shot HSE06 single point in VASP, after one in r²SCAN+rVV10 (88 atoms): 2,030 s on 32 vCPUs (AMD EPYC).", "a crystal's single points in VASP, in r²SCAN+rVV10, r²SCAN, PBEsol and the LDA, with Bader's charges by critic2, 4 runs (2 to 8 atoms): 72 to 258 s each on 8 vCPUs (AMD EPYC).", "a crystal's one-shot HSE06 single point in VASP, after one in r²SCAN+rVV10 (8 atoms): 370 s on 16 vCPUs (AMD EPYC).", "a crystal's one-shot HSE06 single point in VASP, after one in r²SCAN+rVV10, 3 runs (2 to 4 atoms): 159 to 370 s each on 8 vCPUs (AMD EPYC).", "a film's single points in VASP, in r²SCAN+rVV10, r²SCAN, PBEsol and the LDA, with Bader's charges by critic2 (16 atoms): 286 s on 16 vCPUs (Intel Xeon).", "a film's one-shot HSE06 single point in VASP, after one in r²SCAN+rVV10 (16 atoms): 379 s on 16 vCPUs (Intel Xeon).", "a molecule's r²SCAN+rVV10 relaxation in VASP, and its single points in the other functionals (3 atoms): 457 s on 16 vCPUs (AMD EPYC)."]}